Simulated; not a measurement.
{"subject": "Segregation of Cl in place of Al to the coincidence interface of RhAl(110) with O-terminated α-quartz SiO2(0001)", "series": ["Guests in place of Al at the coincidence interface of RhAl(110) with O-terminated α-quartz SiO2(0001), in which the guest changes", "Cl in place of Al at the interfaces of RhAl (CsCl type), in which the other material or the faces that meet changes"], "method": "Plane-wave PAW r²SCAN, at a cutoff of 540 eV, with no spin–orbit coupling, zero-point energy or entropy. The periodic cell has 224 sites and one guest for every 1.25 nm² of the interface, 8.4 Å from its images. Its size is fixed, and its second interface, whose atoms are held, is 12.4 Å away across the RhAl. The learned potential PET-MAD proposed forms at the interface from 87 starts. r²SCAN relaxed 8 of those forms, mostly the likeliest to be lowest. The perfect crystal, in a cell of 128 sites, was searched likewise. Throughout, the perfect crystal included, the guest replaces one Al atom. It may prefer another sort of site, which isn't compared here. A guest beside a vacancy wasn't tried, and a large one may lie lower there. Nor was it tried on the sites of the SiO2 or inside that, where it may lie lower. Relaxations ran to 0.015 eV/Å, looser than the program's default, on 3 k-points with a Gaussian smearing of 0.25 eV. Each energy is a single point on 21 k-points, at a smearing of 0.15 eV, with a search for lower electronic states, extrapolated to no smearing. In those the program solves a few k-points and interpolates to the rest, which isn't its default, and the search's trials take a coarser mesh. The other cells' meshes are about as dense. The other methods are such single points on r²SCAN's lowest structures, scaled to their own volume of RhAl: PBEsol (510 eV, lengths × 0.9977) and RPBE (510 eV, lengths × 1.0142). Neighbours are an element's atoms up to 1.25 times as far as its nearest. A segregation energy is a form's energy less that of the guest's lowest form in the perfect crystal, so a negative one means that the interface binds it. The perfect crystal's lowest form was also relaxed in r²SCAN in a cell of 432 sites. That changes its lowest energy by -0.14 eV in r²SCAN, and the segregation energies count from there. PBEsol and RPBE take r²SCAN's change. Whether the guest would dissolve or precipitate isn't tested.", "known_errors": "In our tests on 6 cases at interfaces, twice the area moved the lowest segregation energy by 0.04 eV on average (8% of the mean size, and at most 0.11 eV), and the change in the work of separation by 0.07 eV on average (8% of the mean size, and at most 0.18 eV). Harder searches on other potentials found a form over 0.05 eV lower, in the bulk or at the interface, in none of 20 random cases, and on the faces in 4 of 20. None of those tests had a compound wire or SiO2. ", "lab_check": "Too few measurements could be compared to pass or fail our segregation energies at interfaces. Against the only one, a loosely measured enthalpy at Al's interface with Al₂O₃, r²SCAN bound the guest too weakly, by 57% of the measured size.", "clean_interface": {"method": "r²SCAN", "surface_cells_of_wire_and_partner": [10, 6], "angle_between_their_shortest_lattice_vectors_deg": 0.0, "wire_strain_percent": 0, "partner_principal_strains_percent": [0.9, -1.1], "wire_thickness_A": 12.4, "partner_thickness_A": 11.0, "wire_atoms_in_a_full_layer": 20, "wire_atoms_added_at_the_interface": 2, "wires_outer_layers": [{"atoms": 2, "spacing_from_the_partners_first_layer_A": 0.04}, {"atoms": 20, "spacing_from_the_partners_first_layer_A": 2.06}], "pairs_across_the_interface": {"Al-O": {"shortest_A": 1.72, "within_2.24_A": {"pairs_per_nm2": 12.8, "mean_A": 1.83}}, "Al-Si": {"shortest_A": 2.69, "within_2.78_A": {"pairs_per_nm2": 0.8, "mean_A": 2.69}}, "Rh-O": {"shortest_A": 2.26, "within_2.5_A": {"pairs_per_nm2": 2.4, "mean_A": 2.31}}, "Rh-Si": {"shortest_A": 3.27}}, "work_of_separation_J_m2": 5.13, "parted_face": "The faces keep the interface's own arrangement or number of atoms, so they aren't both perfect.", "work_of_adhesion_against_a_perfect_face_J_m2": 4.9, "work_of_parting_one_layer_within_the_wire_J_m2": 3.95, "bonds_that_the_partners_bare_face_formed_A": {"O-O": [1.37, 1.61, 1.61, 1.61, 1.62]}, "partner": "Every layer of it has distorted, by 0.22 to 1.19 Å.", "found_by": "learned potentials' searches over translations and the number of the wire's formula units, with the lowest forms relaxed in r²SCAN. The orientation and termination were chosen, and the interface was kept sharp.", "antisites": "The clean interface already has Rh on a site of the crystal's Al (1.0 Å from the plane). Sites here are named by their atoms in the clean cell. So a guest or vacancy in such an atom's place is really on the other sublattice, and its binding includes that antisite's removal, while the other element in its place restores the crystal's order."}, "doubts": ["Some of these results are doubtful; see the notes after them."], "in_the_perfect_crystal": [{"form": "in place of Al", "r²SCAN": {"site_without_the_guest": {"neighbours": "8 Rh at a mean 2.58 Å and 6 Al at a mean 2.98 Å", "Voronoi_volume_A3": 13.2}, "guest_to_neighbours_A": {"Rh": [2.68, 2.68, 2.68, 2.68, 2.68, 2.68, 2.68, 2.68], "Al": [2.98, 2.98, 2.98, 2.98, 2.98, 2.98]}, "guest_Voronoi_volume_A3": 14.4, "largest_move_of_the_host_A": 0.1, "guest_Bader_charge_e": -0.54}}], "at_the_interface": [{"form": "in place of Al, 0.2 Å from the plane (the roomiest site)", "such_places_per_nm2": 0.8, "r²SCAN": {"site_without_the_guest": {"neighbours": "1 O at a mean 1.80 Å", "Voronoi_volume_A3": 14.4}, "guest_off_that_site_A": 1.06, "guest_to_neighbours_A": {"Rh": [2.35, 2.44], "Al": [2.49], "O": [2.84, 2.89, 3.25, 3.3, 3.48, 3.55], "Si": [3.21, 3.78]}, "guest_Voronoi_volume_A3": 19.2, "largest_move_of_the_host_A": 1.09, "guest_Bader_charge_e": -0.53, "segregation_energy_eV": -2.77}}, {"form": "off its site, 0.5 Å from the plane, towards the SiO2, with one Al site left empty 2.7 Å away", "such_places_per_nm2": 0.8, "r²SCAN": {"site_without_the_guest": {"neighbours": "1 O at a mean 1.75 Å", "Voronoi_volume_A3": 13.1}, "guest_off_that_site_A": 2.68, "guest_to_neighbours_A": {"Rh": [2.24, 2.27], "O": [2.82, 2.88, 2.89, 2.97, 2.97, 3.3], "Si": [2.85, 3.18, 3.33]}, "guest_Voronoi_volume_A3": 17.9, "largest_move_of_the_host_A": 1.29, "guest_Bader_charge_e": -0.41, "segregation_energy_eV": -2.4}}, {"form": "off its site, on the plane, with one Al site left empty 1.5 Å away", "such_places_per_nm2": 0.8, "r²SCAN": {"site_without_the_guest": {"neighbours": "1 O at a mean 1.79 Å", "Voronoi_volume_A3": 14.1}, "guest_off_that_site_A": 1.5, "guest_to_neighbours_A": {"Al": [2.31], "Rh": [2.39, 2.5], "O": [2.74, 2.97, 3.16, 3.25, 3.29]}, "guest_Voronoi_volume_A3": 19.5, "largest_move_of_the_host_A": 0.95, "guest_Bader_charge_e": -0.6, "segregation_energy_eV": -2.36}}, {"form": "off its site, 0.4 Å from the plane, towards the SiO2, with one Al site left empty 2.9 Å away", "such_places_per_nm2": 0.8, "r²SCAN": {"site_without_the_guest": {"neighbours": "1 O at a mean 1.89 Å and 6 Rh at a mean 2.64 Å", "Voronoi_volume_A3": 13.4}, "guest_off_that_site_A": 2.93, "guest_to_neighbours_A": {"Rh": [2.24, 2.3, 2.46], "O": [2.72, 2.92, 3.0, 3.08, 3.2, 3.28], "Si": [2.92, 3.38, 3.57]}, "guest_Voronoi_volume_A3": 16.9, "largest_move_of_the_host_A": 0.52, "guest_Bader_charge_e": -0.37, "segregation_energy_eV": -2.28}}, {"form": "in place of Al, 0.8 Å from the plane", "such_places_per_nm2": 0.8, "r²SCAN": {"site_without_the_guest": {"neighbours": "1 O at a mean 1.89 Å and 6 Rh at a mean 2.68 Å", "Voronoi_volume_A3": 13.7}, "guest_off_that_site_A": 0.56, "guest_to_neighbours_A": {"Rh": [2.32, 2.33, 2.86], "O": [2.62, 2.93, 3.11], "Al": [2.64, 2.98, 3.23]}, "guest_Voronoi_volume_A3": 16.0, "largest_move_of_the_host_A": 0.81, "guest_Bader_charge_e": -0.5, "segregation_energy_eV": -1.7}}], "lowest_form": {"segregation_energy_eV": {"r²SCAN": -2.77, "PBEsol": -2.13, "RPBE": -2.06}, "agreement": "The methods agree on the sign. In r²SCAN, PBEsol and RPBE the interface binds the guest. They span 0.71 eV, or 26% of the largest."}, "cohesion": {"method": "The cell is parted between its two materials by 13 Å of vacuum, with a dipole correction, and relaxed. The change in the work of separation is the guest's energy on the faces less that in its lowest form at the interface (Rice and Wang's measure), so a positive one strengthens it and a negative one embrittles it. This is ideal brittle parting, with no plasticity, and it matters only as far as the guest gathers there. r²SCAN relaxed 7 of the potential's forms on the faces. The two materials stay joined at the cell's second interface.", "lab_check": "This sort missed its lab check, of the sign of a guest's effect on adhesion. With the guest in the lowest form that counted on either face, r²SCAN (in some cases r²SCAN+rVV10) had the right sign in 12 of 13 cases where it lowers a measured adhesion, and in 6 of 11 where it raises one (3 of 11 before we found values on oxides' faces unsound, and stopped counting them). With the guest kept on the wire's face those were 9 of 13 and 9 of 11. Most of the measurements are loose, and a bare face can be far more reactive than a real one.", "doubts": ["The bare oxygen-rich face is far more reactive than a real one, and the lowest way of pairing its oxygens wasn't searched for.", "Some of these results are doubtful; see the notes after them."], "with_the_guest_on_the_face_of_the_wire": {"form": "in place of Al, in the outermost plane of the face of RhAl", "r²SCAN": {"site_without_the_guest": {"neighbours": "2 Rh at a mean 2.37 Å and 2 Al at a mean 2.83 Å"}, "guest_off_that_site_A": 0.79, "guest_to_neighbours_A": {"Al": [2.32], "Rh": [2.56, 2.69]}, "largest_move_of_the_host_A": 0.11, "guest_Bader_charge_e": -0.7, "change_in_work_function_eV": 0.24, "segregation_energy_eV": -6.68}, "change_in_work_of_separation_eV_per_guest": {"r²SCAN": -3.91, "PBEsol": -3.86, "RPBE": -3.95}, "at_this_coverage": {"r²SCAN": {"J_m2": -0.5, "percent_of_the_clean_work": -9.7}}, "agreement": "The methods agree on the sign. In r²SCAN, PBEsol and RPBE it lowers the work of this parting, which may not be the easiest. They span 0.09 eV, or 2% of the largest."}, "with_the_guest_on_the_face_of_the_other_material": "No value is given. That parting may be the easier one.", "notes_on_the_results": {"doubts": ["In r²SCAN, PBEsol and RPBE, on the faces, the cell without the guest is magnetic, and the guest can change its moments.", "The clean RhAl parts more easily within itself, so this isn't where the joint would break, and its own atoms may also gain by staying on the other face.", "So its faces are metastable, and the value of a guest that disturbs them is unsure by up to about 2.0 eV."]}}, "structure": {"about": "The lowest form at the interface, relaxed in r²SCAN, in Å, from the guest outwards. The interface is normal to z.", "cell": [[0.0, 8.425, 0.0], [-14.893, 0.0, 0.0], [0.569, 0.2, 23.412]], "atoms": "Cl 0.00 0.00 0.00; Rh -0.73 1.93 -1.13; Rh -0.74 -2.05 -1.11; Al -2.41 -0.11 -0.63; O 1.79 -1.96 1.00; O -2.63 0.12 1.19; Si 2.52 -0.79 1.82; Rh 2.19 2.06 -1.12; Rh -0.75 -0.07 -3.14; O 1.53 -0.01 2.87; O 3.19 0.28 0.80; Rh 2.18 -2.32 -0.99; O -1.50 2.35 2.09; O -1.28 -1.40 3.00; Al -2.85 1.96 1.13; Al 0.77 2.02 -3.08; Si -2.71 -0.90 2.48; Al 3.69 -0.12 -0.82; Al 0.78 -2.16 -3.04; O 1.07 2.59 2.60; Rh 2.28 -0.09 -3.09; Si -0.29 3.38 2.15; Si 1.24 1.36 3.66; O -0.18 4.07 0.68; Al 0.68 4.11 -0.85; Al -2.20 2.05 -3.11; Rh -3.68 1.99 -1.16; Al -2.21 -2.19 -3.08; Rh -3.76 -2.12 -1.13; O -0.13 1.25 4.52; O -3.59 -2.17 2.12; Rh -2.25 4.18 -0.78; O 3.68 -1.47 2.75; Rh -3.73 -0.05 -3.11; Si -1.15 -2.66 4.02; O -3.41 0.00 3.63; O -0.60 -3.95 3.28; Al 0.76 -0.07 -5.13; Rh -0.73 4.15 -3.06; Al 3.71 2.05 -3.05; Al 3.72 -2.18 -3.00; Al -5.23 -0.01 -0.65; O 4.14 3.24 0.61; O -4.12 2.29 2.51; O 2.43 1.67 4.72; Al -2.24 -0.06 -5.14; Al 3.66 4.16 -0.83; Al -5.01 -2.27 1.16; Rh -0.73 2.05 -5.19; Rh 5.16 1.98 -1.08; Rh 2.24 4.15 -3.09; Rh -0.73 -2.18 -5.18; O -0.12 -2.29 5.20; Si -3.80 1.51 3.99; O -5.59 -0.43 1.15; Rh 5.23 -2.19 -1.10; O 2.26 -3.11 4.33; O -2.62 2.17 4.86; Si 3.72 -2.74 3.72; Si -1.23 1.69 5.59; Rh 2.25 2.05 -5.18; Rh 2.25 -2.18 -5.17; Rh 5.23 -0.04 -3.06; O -2.60 -2.94 4.69; Al 3.74 -0.06 -5.11; Rh -3.70 4.13 -3.11; Si 1.38 -2.68 5.62; Al -5.26 2.05 -3.06; Al -5.21 -2.17 -3.08; Al -5.02 4.11 -0.79; Si 5.18 3.60 1.83; O 4.38 -4.00 2.96; Al 0.75 4.15 -5.13; O -5.13 -4.10 1.05; O 5.74 2.25 2.52; Si -5.58 3.09 2.03; Rh -3.73 2.05 -5.20; O 4.91 0.80 4.52; Al 6.68 0.02 -0.84; Rh -3.72 -2.16 -5.19; O -1.50 0.43 6.57; O 1.97 -1.36 6.32; O 6.77 -0.82 0.73; Si 3.81 1.46 5.52; O -6.52 2.09 1.27; Al -2.23 4.15 -5.15; Rh -6.66 2.07 -0.96; Rh -6.68 -2.23 -1.11; O -0.73 2.94 6.48; O -5.20 1.50 4.73; O 4.62 -2.35 5.01; O -6.46 -2.15 2.50; Rh -0.74 -0.06 -7.23; Al -5.20 -0.06 -5.13; Si -3.81 -2.60 5.68; Rh 5.23 4.15 -3.04; Si -7.05 -0.66 1.91; Rh -6.70 -0.04 -3.03; Si 6.22 1.31 3.73; O -3.52 -1.23 6.49; O -5.21 -2.47 4.84; Rh 2.25 -0.06 -7.22; Al 3.75 4.15 -5.11; Al 0.76 2.04 -7.29; Rh 5.23 2.06 -5.15; O 6.39 -4.03 1.10; Al 0.76 -2.17 -7.28; Al 6.72 2.06 -2.98; Rh 5.22 -2.15 -5.15; Al 6.69 -2.16 -3.06; O 3.66 0.52 6.83; Si -2.38 -0.59 7.44; O 7.18 0.09 3.17; O 1.34 -3.87 6.72; Al -2.24 2.04 -7.28; O -6.02 3.86 3.39; Al -2.22 -2.17 -7.31; Al 6.76 4.15 -0.62; O 4.29 2.92 6.07; Si 2.83 -0.68 7.49; Si -6.36 -3.07 3.89; Rh -3.71 -0.07 -7.26; Si 0.34 3.57 7.51; O -1.41 -1.75 8.05; Rh -0.73 4.15 -7.25; Al -5.21 4.16 -5.13; Al 3.76 2.05 -7.26; Al 6.71 -0.05 -5.11; Rh -6.69 4.15 -3.05; Al 3.73 -2.16 -7.28; O 1.24 2.42 8.20; Si 6.05 -2.54 5.68; O -3.93 -3.80 6.75; Rh 2.25 -4.27 -7.22; Rh -6.70 2.06 -5.17; Rh -6.69 -2.15 -5.16; Si -6.43 1.86 5.70; O 1.82 -0.10 8.64; O 7.13 2.07 4.82; Rh 5.23 -0.06 -7.22; O 7.09 -3.06 4.56; O 6.55 -1.12 6.23; Al -5.20 2.06 -7.29; Rh -3.72 -4.25 -7.25; O 3.77 -1.78 8.21; O -3.04 0.16 8.70; Al -5.20 -2.17 -7.30; O -4.24 2.32 7.96; Al 0.76 -0.08 -9.31; Al 6.72 4.16 -5.11; O -6.53 0.66 6.76; O -6.14 3.26 6.44; Si 1.34 1.27 9.32; Rh -0.75 2.01 -9.31; Si 5.08 3.55 7.33; O -0.45 -4.06 8.69; Rh -0.73 -2.16 -9.37; Al -2.23 -0.06 -9.38; Si -4.98 3.66 7.50; Si -1.12 -2.73 9.29; O 5.96 -3.61 6.87; Rh 2.28 2.04 -9.32; Rh 2.25 -2.18 -9.32; Rh -6.69 -0.04 -7.24; Rh 5.23 -4.25 -7.22; Si -3.55 1.59 9.23; Al 3.73 -0.05 -9.33; Al 6.70 2.06 -7.28; Al 6.72 -2.16 -7.27; O -0.06 1.14 10.12; O 4.05 4.04 8.50; Rh -3.72 2.07 -9.34; Al 0.76 -4.27 -9.33; O 6.09 2.47 7.95; Rh -3.70 -2.19 -9.39; O -6.45 -1.74 7.92; O -2.37 2.51 9.81; Si 3.76 -3.00 9.29; Al -2.22 -4.29 -9.36; Si 7.50 -0.55 7.39; O -0.10 -2.05 10.42; Al -5.20 -0.06 -9.35; Rh -6.69 -4.26 -7.25; O 2.35 -3.08 10.09; O 6.63 0.00 8.62; Rh 5.23 2.05 -9.32; Al 3.73 -4.28 -9.33; Rh 5.24 -2.15 -9.34; O 2.39 1.70 10.54; O -2.36 -2.85 10.33; O -5.62 -4.04 8.78; Si 6.32 1.48 9.20; O -4.87 -1.83 10.03; Rh -0.67 -0.11 -11.30; Si -6.06 -2.56 9.25; O 4.99 1.32 10.12; Al -1.28 2.13 11.11; Rh 2.17 -0.26 -11.28; O -4.56 1.35 10.48; Al 6.71 -0.04 -9.37; Al -5.19 -4.26 -9.42; Al 0.81 2.05 -11.38; Al 1.46 -2.10 11.33; Rh -6.69 2.07 -9.34; Rh -6.69 -2.16 -9.34; O 4.89 -2.71 10.42; Rh -3.71 -0.10 -11.30; Rh -0.73 3.97 -11.28; Al -2.18 -2.13 -11.64; Rh 2.24 4.07 -11.28; Al 3.79 -2.13 -11.48; Al 6.68 -4.27 -9.36; Al 4.11 2.17 11.40; Rh 5.15 -0.08 -11.31; Rh -3.60 4.03 -11.38; O 7.53 1.95 10.15; Al -5.23 2.15 -11.48; Al -5.11 -2.20 -11.67; Rh 5.10 3.99 -11.31; Rh -6.68 -0.12 -11.28; O 7.64 -2.76 10.33; Al 6.73 2.05 -11.55; Al 6.65 -2.10 -11.60; Rh -6.76 -4.29 -11.32"}, "notes_on_the_results": {"doubts": ["Some forms at the interface were set aside, since their host stayed below the clean cell's energy without the guest. So that cell isn't its own lowest form.", "A form at the interface that relaxed about 0.8 eV lower isn't counted, since in it the host took a lower form of its own, whose gain isn't in that figure.", "A form that counts at the interface moves three or more of the host's atoms by over 0.6 Å in this narrow cell, so its energy may depend on the coverage. "]}, "run_times": ["relaxations with the learned potential PET-MAD, which propose the guest's sites, 3 runs (128 to 224 atoms): 60 to 1,025 s each on 16 vCPUs (AMD EPYC).", "r²SCAN relaxation, 3 runs (128 atoms): 120 to 135 s each on 8 vCPUs (AMD EPYC, Intel Xeon).", "r²SCAN single point, with a search for lower electronic states, in the DFT code, 16 runs (128 to 224 atoms): 39 to 159 s each on one H200.", "r²SCAN single point, with a search for lower electronic states, in the DFT code, 2 runs (128 atoms): 207 to 463 s each on 16 vCPUs (AMD EPYC, Intel Xeon).", "PBEsol stresses of the perfect crystal, for its lattice, in the DFT code (2 atoms): 10 s on 16 vCPUs (AMD EPYC).", "PBEsol single point, with a search for lower electronic states, in the DFT code (128 atoms): 74 s on 16 vCPUs (AMD EPYC).", "PBEsol single point, with a search for lower electronic states, in the DFT code, 7 runs (128 to 224 atoms): 21 to 78 s each on one H200.", "RPBE stresses of the perfect crystal, for its lattice, in the DFT code (2 atoms): 8 s on 16 vCPUs (AMD EPYC).", "RPBE single point, with a search for lower electronic states, in the DFT code (128 atoms): 84 s on 16 vCPUs (AMD EPYC).", "RPBE single point, with a search for lower electronic states, in the DFT code, 7 runs (128 to 224 atoms): 26 to 74 s each on one H200.", "r²SCAN relaxation, 15 runs (224 atoms): 15 to 97 s each on one H200.", "r²SCAN relaxation, 16 runs (224 atoms): 200 to 998 s each on 16 vCPUs (AMD EPYC, Intel Xeon).", "r²SCAN single point, with a search for lower electronic states, in the DFT code, 3 runs (128 to 432 atoms): 32 to 126 s each on one H100.", "r²SCAN relaxation (432 atoms): 15 s on one H100."]}